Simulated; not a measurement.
{"formula": "Li3Pb2USe6", "space_group": "C2/m", "property": "altermagnetism and spin splitting", "method": {"name": "r²SCAN+rVV10", "program": "dft", "known_error": "Its classing of a given order agreed with a second analysis for all 137 antiferromagnets in our tests, so it is as sure as the calculated order and structure."}, "notes": ["In the calculated order, spins are opposed in all of the U–U pairs at 6.81 Å and in none at 7.25 Å. The real crystal's pattern can be another.", "The values leave out spin–orbit coupling.", "The remaining notes are on the crystal's structure and ground state.", "A partly filled 5f shell has several states in r²SCAN, and a calculation can end in one that is up to 0.1 eV per atom above the lowest, with another gap and another ranking of the magnetic orders.", "The moments on uranium are the spins alone, without the orbital moment, which opposes the spin and is usually as large or larger. The real moments on uranium, and their order, may be quite different, or they may vanish.", "r²SCAN puts the filled 5f levels of uranium too high and the empty ones too low, so the real gap may be much wider than r²SCAN's.", "With spin–orbit coupling a gap in r²SCAN+rVV10 is usually too narrow, so it needn't be nearer the real one than the gap without.", "r²SCAN+rVV10 can choose the wrong magnetic order, or give one to a crystal that really has none."], "caution": "The crystal's structure or ground state is in some doubt; see the notes after the results.", "structure": {"cell": {"a": 7.249, "b": 12.706, "c": 6.807, "beta": 110.42}, "sites": [["Li", "2a", 0, 0, 0], ["Li", "4g", 0, 0.3472, 0], ["Pb", "4h", 0, 0.1698, 0.5], ["U", "2d", 0, 0.5, 0.5], ["Se", "4i", 0.2728, 0, 0.7498], ["Se", "8j", 0.2376, 0.3483, 0.7629]], "relaxed_in": "r²SCAN+rVV10", "starting_structure": "a calculated one from the Alexandria database"}, "values": {"is_altermagnet": false, "largest_spin_moment_within_a_sphere_μB": 1.36}, "ground_state": {"method": "r²SCAN+rVV10", "program": "dft", "energy_above_hull_meV_per_atom": 8, "magnetic_order": "antiferromagnetic"}, "notes_on_the_results": {"notes": ["It isn't an altermagnet, since a translation takes one spin's atoms to the other's, which makes the two spins' bands the same at every k-point. None of the orders that were searched is one.", "The remaining notes are on the crystal's structure and ground state.", "The ground state's band edges weren't searched for again with spin–orbit coupling, so its gap with that may be too wide."]}}